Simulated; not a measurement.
{"formula": "Ge5TeSe4", "space_group": "C2/m", "property": "Bader charges", "method": {"name": "r²SCAN, with Bader's analysis of the density", "program": "our DFT code", "known_error": "In our tests on over 100 crystals, our DFT code's and VASP's mean charges of an element differed by 0.01 e in the median, and by about 0.3 e at most, in perchlorates, where our DFT code's match a calculation with all the electrons."}, "notes": ["Sites are numbered by element in the order of the structure's list, and are given only where an element's atoms differ by 0.05 e or more.", "A Bader charge is not an oxidation state: in a salt it's usually smaller, and in an alloy it also counts how the atoms share the space.", "Our own script averages the atoms' charges, and gives any maximum of the density on a bond between two like atoms of a non-metal or metalloid to those atoms.", "The values leave out spin–orbit coupling.", "The remaining notes are on the crystal's structure and ground state.", "The ground state's two gaps alone don't show whether spin–orbit coupling has inverted the bands."], "caution": "The crystal's structure or ground state is in some doubt; see the notes after the results.", "values": {"mean_charges_e": {"Ge": 0.66, "Te": -0.44, "Se": -0.71}, "charges_of_unlike_sites_e": {"Ge1": 0.73, "Ge2": 0.66, "Ge3": 0.62}, "mean_basin_volumes_Å3": {"Ge": 18.6, "Te": 31.3, "Se": 26.8}}, "structure": {"cell": {"a": 13.344, "b": 4.028, "c": 9.889, "beta": 119.41}, "sites": [["Ge", "2a", 0, 0, 0], ["Ge", "4i", 0.2057, 0, 0.8047], ["Ge", "4i", 0.4012, 0, 0.6166], ["Te", "2c", 0, 0, 0.5], ["Se", "4i", 0.2017, 0, 0.2914], ["Se", "4i", 0.406, 0, 0.1058]], "relaxed_in": "r²SCAN", "starting_structure": "a calculated one from the Alexandria database"}, "ground_state": {"method": "r²SCAN", "program": "our DFT code", "energy_above_hull_meV_per_atom": 104, "magnetic_order": "none"}, "notes_on_the_results": {"notes": ["The remaining notes are on the crystal's structure and ground state.", "In r²SCAN, a gap as narrow as this crystal's is often half the real one, or less."]}, "run_times": {"this_property": ["Our DFT code, r²SCAN single point with Bader charges (10 atoms, 189 k-points): 33 s on 4 vCPUs (Intel Xeon)."]}}